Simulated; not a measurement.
{"formula": "V7Mo", "space_group": "R-3m", "property": "electric field gradients and quadrupole couplings", "method": {"name": "r²SCAN", "program": "dft", "known_error": "In our tests on 74 crystals, none a known magnet or with a U, 83 quadrupole couplings lay typically 10% from the measured ones, but small ones can be far off, and in four salts with nearly degenerate d orbitals Fe's Mössbauer splittings were mostly 1.6 to 3 times too large."}, "notes": ["The gradients are for atoms at rest. Vzz is the tensor's principal value of largest size. A coupling is the size of eQVzz/h, for the isotope's tabulated quadrupole moment Q (Stone, IAEA, INDC(NDS)-0833, 2021). A site's number counts its element's sites in the structure's order.", "The gradients are those of the magnetic state, whose order, uneven filling of the orbitals or slight distortion can give a site a gradient or an asymmetry that the structure's symmetry forbids. Where it makes a site's atoms differ, the largest is given. An NQR line leaves out the hyperfine field of that order, which would split it."], "caution": "Some of these results are doubtful; see the notes after them.", "structure": {"cell": {"a": 8.443, "c": 10.607}, "sites": [["V", "6c", 0, 0, 0.1213], ["V", "18h", 0.167, 0.833, 0.2081], ["V", "18h", 0.1667, 0.8333, 0.9584], ["Mo", "6c", 0, 0, 0.3725]], "relaxed_in": "r²SCAN", "starting_structure": "a calculated one from the Alexandria database"}, "values": {"sites": {"V1": {"Vzz_1e21_V_per_m2": -0.44, "asymmetry": 0.0, "Vzz_axis": "along c (along its bonds to Mo and V)", "isotope": "51V", "quadrupole_coupling_size_MHz": 0.557, "highest_NQR_line_MHz": 0.119}, "V2": {"Vzz_1e21_V_per_m2": -0.37, "asymmetry": 0.79, "Vzz_axis": "at 79° to its shortest bond (to V)", "isotope": "51V", "quadrupole_coupling_size_MHz": 0.471, "highest_NQR_line_MHz": 0.094}, "V3": {"Vzz_1e21_V_per_m2": 0.71, "asymmetry": 0.26, "Vzz_axis": "at right angles to c", "isotope": "51V", "quadrupole_coupling_size_MHz": 0.893, "highest_NQR_line_MHz": 0.19}, "Mo": {"Vzz_1e21_V_per_m2": -4.5, "asymmetry": 0.0, "isotope": "95Mo", "quadrupole_coupling_size_MHz": 2.39, "highest_NQR_line_MHz": 0.718}}}, "ground_state": {"method": "r²SCAN", "program": "dft", "energy_above_hull_meV_per_atom": 16, "magnetic_order": "antiferromagnetic"}, "notes_on_the_results": {"notes": ["At V1, a coarser mesh of k-points changes the gradient by 13%.", "At V2, a coarser mesh of k-points changes the gradient by 16%.", "At V3, a coarser mesh of k-points changes the gradient by 9%.", "By Löwdin's projections, V1's d orbitals hold 4.01 electrons, and dxy + dx²−y² − (dxz + dyz)/2 − dz² is +0.05, with z along the axis of Vzz; V2's d orbitals hold 4.00 electrons, and dxy + dx²−y² − (dxz + dyz)/2 − dz² is +0.06, with z along the axis of Vzz; V3's d orbitals hold 4.01 electrons, and dxy + dx²−y² − (dxz + dyz)/2 − dz² is −0.01, with z along the axis of Vzz. These counts move charge from anions to cations, so they compare only between sites with like neighbours, and to about 0.03 electron. A positive imbalance makes Vzz more positive, but uneven p orbitals, which aren't counted, often outweigh it.", "At Mo, a coarser mesh of k-points may change the gradient by up to a quarter, or by 0.04 × 10²¹ V/m² where it is small.", "The remaining notes are on the crystal's structure and ground state.", "DFT often gives a metal weak moments that the real one lacks, so this one's may not be real."]}, "run_times": {"this_property": ["r²SCAN single point with electric field gradients, 2 runs (32 atoms, spin-polarised): 32 s (5×5×5 k-mesh) and 52 s (6×6×6 k-mesh) on 16 vCPUs (AMD EPYC).", "r²SCAN single point (32 atoms, 6×6×6 k-mesh, spin-polarised): 3.1 min on 16 vCPUs (Intel Xeon).", "Together these used 71 vCPU-minutes."]}}